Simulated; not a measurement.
{"material": "amorphous SiO₂/largely crystalline HfO₂ with an oxide layer of 50% Al and 50% P", "family": "dipole layers between amorphous silica and largely crystalline hafnia", "design": {"dopant": "P", "codopant": "Al", "share": 50}, "added_cations_1e14_per_cm2": {"Al": 3.63, "P": 3.63}, "method": "Learned potentials made this structure. NEP89 quenched the two films, and PET-MAD relaxed them, and then, with every mass set to 25 u, melted the middle of the stack at 5000 K, held it at 3200 K for 4.5 ps, cooled it to 1400 K in 9 ps and then to 100 K, and relaxed it. r²SCAN at 500 eV (PAW, Γ point, dipole correction) then relaxed it for up to 12 steps, towards 0.12 eV/Å. Atoms tagged 0 stayed where the potentials put them, and those tagged 2 moved as one body. The undoped stacks' and crystalline oxides' values were calculated beforehand in the DFT code, with the same PAW files. A threshold shift is the vacuum step of a blank, which is the same stack with a layer of HfO₂, less this stack's. In trials with P alone, no chain of bonds joined the silica to the hafnia in 3 of 16 cells. The shift of such a cell is that of two separate faces with the oxide between them, and not of a bonded gate stack.", "check_against_measurements": "This method missed its check: for six elements, differences between mean shifts were 0.32 V off, where 0.25 was allowed and predicting no change gives 0.44. That supports a large change's direction, and not its size. The other quantities are unchecked. Measured with Al alone, in other stacks: +40 mV for each 10¹⁴/cm² (Suarez-Segovia et al., IEEE Electron Device Letters), and +0.12 V for 0.56 nm of its oxide (Zheng et al., IEEE Transactions on Electron Devices, 2022). No measured shift was compared for P.", "limits": "There is no silicon channel, gate metal or fixed charge, and the layer was put at the interface by hand. The potentials have no explicit long-range electrostatics. PET-MAD's energies favour large dipoles more than r²SCAN's do, so it probably exaggerates differences between layers. The slab's free faces can set its gap. The melt's height is fixed by an assumed volume for each oxide, which the added thickness mostly repeats.", "note": "This is one small glass. Its step scatters from glass to glass by 0.6 to 1.2 V, depending on the layer, so only the mean of many is a prediction. A state's shares are as the DFT code divides it among the atoms, and another division would give other shares.", "zero_of_the_shifts": "The blank only adds HfO₂ to HfO₂, which should shift nothing, yet its vacuum step lies 0.26 ± 0.05 V from that of the stack with no layer, for an unknown cause. So the zero of these shifts is unsure by about that much, and those from the blank were mostly more negative than the measured ones. This layer's mean shift is negative from the blank and positive from the stack with no layer, so the calculation doesn't show which way it moves a threshold.", "threshold_shift_of_all_cells_V": {"mean": -0.025, "standard_error": 0.11, "cells": 124, "mean_from_the_stack_with_no_layer": 0.246}, "r2SCAN": {"vacuum_step_hafnia_less_silica_eV": -0.565, "slab_gap_eV": 3.848, "highest_filled_state_shares": {"Si": 0.0, "O": 0.95, "Hf": 0.05, "Al": 0.0, "P": 0.0}, "lowest_empty_state_shares": {"Si": 0.03, "O": 0.38, "Hf": 0.57, "Al": 0.01, "P": 0.0}, "threshold_shift_V": -0.828, "largest_force_left_eV_per_angstrom": 0.113, "dopants": {"Al": {"effective_coordination_number": 4.14, "oxygen_bond_angstrom": 1.779, "share_of_its_oxygens_on_Si": 0.25, "share_of_its_oxygens_on_Hf": 0.31}, "P": {"effective_coordination_number": 3.97, "oxygen_bond_angstrom": 1.537, "share_of_its_oxygens_on_Si": 0.06, "share_of_its_oxygens_on_Hf": 0.44}}, "Si_O_Si_bridges": 44, "oxygens_on_one_Si": 8, "O_O_bonds": 0}, "structure_from_the_learned_potentials": {"cell_angstrom": [10.5, 10.5, 29.0], "elements": "Si O O O O O O O O O Si Si O Si O O O O O Si O O Si Si Si O O Si O O O O O Si Si Si Si O O O Si O Si O O Si O Si O O O O O O O Si Si O O Si O Si Si O O Si O O O O O Si Hf Hf O Hf Hf O O O Hf O Hf O O O O O O O O O O O Hf Hf O O O O O O O O O O O Hf O O O Hf O Hf Hf O Hf O O Hf O Hf Hf O O Hf O O Hf O O Hf Hf O Hf O O O Hf O Hf O O Hf O O Al O O O O O P O O Al O Al P Al O O O P O O P O", "tags": "010010000000111110100001100110100011110101010110101010110010011000011110111212122212222222211122112221121221121212111212122211122111212111121221111111111111111111111111", "positions_angstrom": [[1.001, 0.464, 6.052], [0.696, 8.993, 9.705], [0.733, 9.462, 5.426], [10.414, 1.648, 5.711], [3.452, 10.292, 11.706], [9.079, 9.995, 8.389], [3.467, 5.588, 7.264], [7.79, 6.24, 5.064], [2.524, 7.428, 5.439], [0.857, 7.606, 7.377], [3.625, 1.691, 6.516], [9.263, 5.832, 5.647], [8.592, 7.156, 15.827], [3.946, 8.933, 10.919], [6.816, 7.389, 13.954], [7.478, 4.089, 12.269], [7.407, 6.618, 11.413], [1.061, 4.887, 7.614], [0.74, 7.336, 11.955], [0.24, 6.236, 8.007], [2.949, 3.075, 7.002], [9.174, 3.035, 7.744], [0.988, 7.881, 5.775], [8.11, 5.174, 11.261], [1.83, 3.616, 10.832], [4.939, 6.402, 5.116], [7.831, 2.153, 5.686], [9.635, 2.027, 10.685], [0.52, 6.445, 9.585], [4.55, 7.909, 7.196], [4.76, 1.497, 10.139], [6.599, 3.22, 7.744], [0.977, 0.293, 7.658], [2.572, 4.368, 7.877], [8.177, 7.992, 14.507], [0.086, 10.244, 8.917], [0.528, 5.801, 12.478], [7.403, 8.985, 10.239], [10.41, 6.859, 5.054], [2.809, 7.846, 10.58], [3.802, 6.824, 6.231], [8.237, 2.26, 9.888], [9.294, 2.764, 6.12], [7.973, 4.734, 9.658], [5.089, 1.95, 5.848], [6.47, 7.732, 10.762], [2.637, 4.022, 9.465], [7.906, 3.385, 8.721], [0.277, 3.173, 10.56], [3.947, 0.714, 7.749], [4.976, 1.74, 12.727], [9.305, 6.053, 7.271], [10.434, 0.745, 10.168], [6.349, 5.993, 7.226], [0.549, 5.715, 14.062], [3.914, 1.354, 11.517], [7.565, 9.588, 8.72], [6.233, 4.165, 5.289], [1.722, 4.862, 11.847], [6.339, 5.727, 5.619], [6.504, 0.295, 8.494], [4.955, 0.411, 8.946], [1.198, 7.672, 10.451], [2.498, 0.951, 5.604], [7.126, 8.416, 7.701], [6.422, 2.822, 6.157], [9.533, 4.225, 5.394], [9.621, 5.295, 11.84], [5.737, 7.042, 9.488], [2.677, 2.386, 11.515], [4.515, 9.471, 9.504], [5.906, 7.376, 7.931], [10.284, 0.493, 18.202], [8.421, 3.16, 19.758], [8.35, 4.191, 18.06], [8.726, 7.067, 23.517], [8.703, 6.005, 17.522], [1.722, 8.322, 21.933], [10.451, 9.316, 20.1], [1.726, 0.347, 22.127], [3.475, 9.734, 22.416], [5.225, 8.322, 21.935], [7.067, 9.028, 17.056], [10.478, 5.918, 23.94], [3.475, 3.111, 23.888], [8.725, 5.595, 22.131], [10.475, 8.357, 23.889], [5.224, 3.071, 21.931], [6.971, 3.11, 23.887], [6.975, 8.36, 23.892], [3.476, 0.671, 23.941], [1.78, 3.448, 18.287], [6.87, 4.44, 20.328], [4.171, 3.756, 14.99], [3.476, 4.482, 22.416], [10.475, 9.732, 22.419], [0.72, 9.918, 16.701], [7.369, 7.468, 18.273], [10.476, 3.109, 23.886], [6.974, 0.67, 23.946], [1.726, 3.072, 21.931], [6.985, 9.584, 20.294], [3.698, 9.629, 20.292], [3.476, 5.92, 23.944], [5.639, 10.238, 17.774], [8.724, 8.322, 21.935], [5.227, 0.346, 22.127], [1.988, 8.873, 19.653], [9.148, 8.577, 13.339], [5.224, 5.596, 22.128], [2.928, 9.565, 15.392], [6.975, 9.733, 22.421], [2.744, 5.323, 16.114], [1.727, 7.067, 23.515], [5.136, 3.514, 19.691], [9.662, 6.694, 19.14], [2.064, 2.372, 19.95], [8.724, 0.346, 22.132], [9.76, 1.725, 19.618], [5.226, 1.818, 23.515], [3.584, 1.163, 16.851], [8.725, 1.818, 23.516], [5.225, 7.068, 23.517], [6.974, 5.921, 23.941], [3.313, 4.203, 20.326], [3.119, 2.971, 16.683], [4.59, 3.67, 17.843], [10.476, 0.67, 23.942], [1.726, 1.819, 23.514], [1.597, 0.555, 19.131], [8.675, 9.723, 18.161], [8.749, 10.492, 13.534], [6.974, 4.483, 22.416], [6.636, 1.935, 19.601], [10.476, 4.483, 22.416], [1.298, 2.702, 15.469], [10.433, 4.277, 20.266], [3.963, 1.746, 19.873], [8.65, 8.4, 19.788], [1.728, 5.597, 22.124], [0.97, 5.341, 18.95], [3.471, 8.361, 23.886], [8.724, 3.072, 21.932], [5.409, 0.271, 19.701], [7.943, 9.544, 15.236], [1.342, 7.72, 15.836], [5.367, 7.246, 14.862], [9.823, 1.88, 16.77], [5.219, 8.253, 11.682], [9.141, 1.749, 12.244], [2.685, 8.819, 17.714], [5.362, 8.605, 15.959], [5.997, 1.019, 13.654], [9.462, 3.264, 14.648], [10.202, 0.908, 14.533], [8.333, 3.035, 13.305], [0.183, 5.534, 17.046], [4.398, 10.233, 16.217], [4.089, 5.249, 15.276], [1.152, 6.022, 15.631], [3.997, 6.294, 14.125], [7.164, 1.958, 14.1], [1.959, 6.911, 19.432], [10.369, 2.22, 15.372], [5.298, 0.531, 14.875], [6.78, 10.452, 12.865], [1.909, 9.015, 16.383], [5.323, 5.822, 16.012]]}, "structure_after_r2SCAN": {"cell_angstrom": [10.5, 10.5, 29.0], "elements": "Si O O O O O O O O O Si Si O Si O O O O O Si O O Si Si Si O O Si O O O O O Si Si Si Si O O O Si O Si O O Si O Si O O O O O O O Si Si O O Si O Si Si O O Si O O O O O Si Hf Hf O Hf Hf O O O Hf O Hf O O O O O O O O O O O Hf Hf O O O O O O O O O O O Hf O O O Hf O Hf Hf O Hf O O Hf O Hf Hf O O Hf O O Hf O O Hf Hf O Hf O O O Hf O Hf O O Hf O O Al O O O O O P O O Al O Al P Al O O O P O O P O", "tags": "010010000000111110100001100110100011110101010110101010110010011000011110111212122212222222211122112221121221121212111212122211122111212111121221111111111111111111111111", "positions_angstrom": [[1.001, 0.464, 6.052], [0.695, 9.011, 9.711], [0.733, 9.462, 5.426], [10.414, 1.648, 5.711], [3.403, 10.306, 11.689], [9.079, 9.995, 8.389], [3.467, 5.588, 7.264], [7.79, 6.24, 5.064], [2.524, 7.428, 5.439], [0.857, 7.606, 7.377], [3.625, 1.691, 6.516], [9.263, 5.832, 5.647], [8.741, 7.088, 15.623], [3.908, 8.942, 10.919], [6.692, 7.463, 14.037], [7.32, 4.113, 12.134], [7.4, 6.661, 11.409], [1.061, 4.887, 7.614], [0.648, 7.343, 11.944], [0.24, 6.236, 8.007], [2.949, 3.075, 7.002], [9.174, 3.035, 7.744], [0.988, 7.881, 5.775], [8.056, 5.202, 11.216], [1.762, 3.638, 10.812], [4.939, 6.402, 5.116], [7.831, 2.153, 5.686], [9.59, 2.04, 10.665], [0.489, 6.46, 9.582], [4.55, 7.909, 7.196], [4.724, 1.496, 10.136], [6.599, 3.22, 7.744], [0.977, 0.293, 7.658], [2.572, 4.368, 7.877], [8.1, 8.031, 14.504], [0.082, 10.255, 8.922], [0.45, 5.809, 12.485], [7.378, 9.008, 10.242], [10.41, 6.859, 5.054], [2.773, 7.845, 10.608], [3.802, 6.824, 6.231], [8.192, 2.248, 9.863], [9.294, 2.764, 6.12], [7.986, 4.758, 9.615], [5.089, 1.95, 5.848], [6.441, 7.756, 10.763], [2.613, 4.044, 9.468], [7.906, 3.385, 8.721], [0.21, 3.202, 10.515], [3.947, 0.714, 7.749], [4.82, 1.827, 12.721], [9.305, 6.053, 7.271], [10.41, 0.767, 10.159], [6.349, 5.993, 7.226], [0.469, 5.76, 14.062], [3.829, 1.374, 11.486], [7.565, 9.588, 8.72], [6.233, 4.165, 5.289], [1.642, 4.871, 11.839], [6.339, 5.727, 5.619], [6.504, 0.295, 8.494], [4.95, 0.407, 8.952], [1.162, 7.678, 10.464], [2.498, 0.951, 5.604], [7.126, 8.416, 7.701], [6.422, 2.822, 6.157], [9.533, 4.225, 5.394], [9.543, 5.269, 11.858], [5.73, 7.049, 9.486], [2.572, 2.373, 11.459], [4.491, 9.469, 9.503], [5.906, 7.376, 7.931], [9.897, 0.758, 18.125], [8.003, 3.422, 19.609], [8.064, 4.473, 17.959], [8.302, 7.412, 23.356], [8.575, 6.273, 17.49], [1.298, 8.666, 21.772], [10.031, 9.704, 19.938], [1.301, 0.691, 21.967], [3.05, 10.078, 22.256], [4.8, 8.666, 21.774], [6.655, 9.37, 16.94], [10.054, 6.262, 23.78], [3.05, 3.455, 23.727], [8.301, 5.939, 21.97], [10.051, 8.702, 23.729], [4.799, 3.415, 21.77], [6.546, 3.454, 23.726], [6.55, 8.704, 23.731], [3.052, 1.015, 23.78], [1.481, 3.608, 18.143], [6.483, 4.742, 20.163], [3.857, 4.004, 14.867], [3.051, 4.827, 22.256], [10.051, 10.077, 22.258], [0.297, 10.023, 16.72], [7.106, 7.779, 17.982], [10.051, 3.454, 23.725], [6.55, 1.015, 23.785], [1.301, 3.417, 21.771], [6.528, 9.912, 20.153], [3.28, 9.96, 20.148], [3.051, 6.264, 23.783], [5.19, 10.485, 17.682], [8.3, 8.666, 21.774], [4.802, 0.69, 21.966], [1.607, 9.189, 19.486], [8.986, 8.687, 13.288], [4.8, 5.941, 21.967], [2.478, 9.938, 15.234], [6.55, 10.077, 22.26], [2.507, 5.583, 16.073], [1.302, 7.411, 23.354], [4.703, 3.841, 19.562], [9.314, 7.123, 19.115], [1.535, 2.56, 19.817], [8.3, 0.69, 21.971], [9.607, 2.149, 19.509], [4.801, 2.162, 23.354], [3.262, 1.406, 16.75], [8.3, 2.162, 23.356], [4.8, 7.412, 23.356], [6.549, 6.265, 23.78], [2.813, 4.642, 20.099], [2.815, 3.199, 16.56], [4.277, 3.946, 17.71], [10.051, 1.014, 23.781], [1.302, 2.164, 23.354], [1.257, 0.784, 18.934], [8.186, 10.164, 18.08], [8.555, 10.568, 13.513], [6.549, 4.828, 22.255], [6.234, 2.254, 19.446], [10.052, 4.827, 22.255], [1.055, 2.856, 15.355], [10.142, 4.646, 20.126], [3.515, 2.098, 19.792], [8.254, 8.742, 19.638], [1.303, 5.942, 21.964], [0.99, 5.525, 19.0], [3.047, 8.705, 23.726], [8.3, 3.416, 21.772], [4.963, 0.598, 19.571], [7.8, 9.57, 15.232], [1.09, 7.955, 15.697], [5.154, 7.425, 14.794], [9.533, 2.139, 16.675], [5.184, 8.26, 11.677], [9.024, 1.786, 12.197], [2.456, 9.153, 17.531], [4.994, 8.838, 15.804], [5.821, 1.119, 13.672], [9.267, 3.423, 14.509], [9.964, 1.032, 14.524], [8.168, 3.096, 13.198], [0.068, 5.78, 17.149], [3.985, 10.425, 16.152], [3.817, 5.487, 15.199], [0.887, 6.248, 15.648], [3.76, 6.532, 14.042], [7.028, 2.031, 14.048], [1.732, 7.275, 19.28], [10.126, 2.391, 15.281], [5.121, 0.726, 14.926], [6.555, 10.498, 12.91], [1.567, 9.275, 16.263], [5.058, 6.024, 15.941]]}, "run_times": ["melt and quench of 2 cells with the learned potential PET-MAD, 64 runs (168 atoms): 2,604 to 7,128 s each on 4 vCPUs (AMD EPYC, Intel Xeon).", "r²SCAN relaxation, 127 runs (168 atoms): 114 to 1,436 s each on 16 vCPUs (AMD EPYC, Intel Xeon).", "HSE06 single point, 4 runs (168 atoms): 409 to 771 s each on 16 vCPUs (AMD EPYC, Intel Xeon)."]}